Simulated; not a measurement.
{"title": "On α-AlF₃(01-12) with one added AlF₃ unit, HCl hands one Cl to one Al atom, and leaves with one of the surface's halogen atoms", "sort": "barrier of a ligand exchange", "process": "A model of a step in thermal atomic layer etching. Materials and reagents are varied systematically, so this pair needn't be a known or workable etch.", "equation": "F* + HCl → Cl* + HF", "notation": "A star marks what is bound to the surface. Each gas is the one written molecule, though some would condense or form dimers, as those of Al and Ga do strongly.", "surface": "α-AlF₃(01-12) with one added AlF₃ unit. The reacting atom is the added Al. It starts with 5 F as neighbours, of which 1 F is terminal. Only paths that hand the ligand to that atom were searched.", "series": [{"series": "On fluorides and fluorinated surfaces, HCl hands one Cl to a metal atom, and leaves with one of the surface's halogen atoms", "what_changes": "the surface", "here": "α-AlF₃(01-12) with one added AlF₃ unit"}, {"series": "On surfaces of AlF₃, HCl hands one Cl to a metal atom, and leaves with one of the surface's halogen atoms", "what_changes": "the face or the site", "here": "α-AlF₃(01-12) with one added AlF₃ unit"}, {"series": "On α-AlF₃(01-12) with one added AlF₃ unit, a reagent hands one Cl to one Al atom, and leaves with one of the surface's halogen atoms", "what_changes": "the reagent", "here": "HCl"}, {"series": "On α-AlF₃(01-12) with one added AlF₃ unit, HL hands one L to one Al atom, and leaves with one of the surface's halogen atoms", "what_changes": "the ligand L", "here": "Cl"}], "method": {"slab": "The slab was cut from the crystal, at r²SCAN+rVV10's lattice, as a stoichiometric and nonpolar one whose ending the learned potential PET-MAD chose. Both its sides were relaxed in r²SCAN+rVV10 before its lowest atoms were held. One formula unit was then put on top, in the lowest place that the potential found, as a model of a rough surface. For this record DFT relaxed all but the 56 held atoms of the slab's 196 (Al₄₉F₁₄₇), in a periodic cell of 13.87 by 13.87 Å at 88° (1.92 nm²) that is 25 Å high.", "dft": "Plane-wave PAW DFT, with a cutoff of 570 eV (around which the plane waves fade out), the Γ point alone, Gaussian smearing of 0.02 eV and a dipole correction. Each gas is one molecule in a box, at the same cutoff. Structures were converged on r²SCAN+rVV10's own forces, to 0.03 eV/Å unless a doubt says otherwise, by our optimiser, in which a learned potential only chooses the next point. Each energy is then a single point with a search for lower electronic states, magnetic ones included. The values in HSE06-D3(BJ), rev-vdW-DF2, RPBE and ωB97M-V are such single points on r²SCAN+rVV10's structures, and not those methods' own minima or saddles. RPBE has no dispersion term, so can put a state that dispersion binds, as it does a large adsorbed molecule, far too high.", "search": "Paths were searched with the potential PET-MAD (PET-MAD-S 1.6, learned from r²SCAN without spin), with D3(BJ) added. From 15 choices of reacting atoms it relaxed 210 poses with the bonds half made, tried to climb from 32 of them to saddles, and drove the bonds from 20 other starts, and found 44 paths, repeats included. The choices were of these sorts: H goes to a terminal F of the same Al atom; H goes to a bridging F of the same Al atom; H goes to a bridging F that isn't bonded to that Al atom. 3 of the lowest paths were then tried in DFT. The record gives one that runs downhill from the gas if there is one, and otherwise the lowest, preferring those without side reactions. Each saddle has a negative curvature in DFT, and was followed down on both sides. A lower path, or another reaction altogether, may exist. Any barrier between the gas and the path's start wasn't searched for in DFT. Where a path's products lie above its saddle, it was ranked mostly by their energy in the potential. The potential also searched for deeper bound states, from about 30 starts in which the ligand had already passed. In r²SCAN+rVV10, none had a rise to the products over 0.1 eV above the path's largest.", "zero_point_terms": "They are harmonic, from the vibrations of 8 atoms at and around the reacting bonds, with all the others held.", "warnings": "The optimiser's points go through the program's interface for dynamics, which can warn of a trajectory's energy whenever the search jumps to an unrelated structure. A real change of electronic state at a given structure shows against its single point, and is then listed as a doubt."}, "known_errors": ["This sort missed our check against the temperatures at which chlorosilanes begin to exchange Cl for F on fluoride powders, which tests only an order. Over 14 cases, the path's highest point over the free reagent in r²SCAN+rVV10 put 16 of 22 like pairs (73%) in the measured order, where the mark was 75% and chance gives 50%. No other reagent or sort of surface was tested. Si(CH₃)₄, which doesn't react, lay above SiCl₄ on 5 of the 5 fluorides that have both values, where the mark was 5 of 6. No single step's measured barrier was found.", "A search with twice the effort and another seed led DFT to a highest saddle or a product over 0.1 eV lower in 8 of 28 repeated cases (by up to 1.19 eV), and to another sort of outcome in 3. On bare oxides alone, it found a lower one in 4 of 7. A finer k-mesh changed 14 cases' energies by 0.003 eV on average (0.4% of their mean size), and by at most 0.01.", "Molecules and crystals passed our check of the changes between like cases, against measured or tabulated enthalpies, which include the vibrations that these energies lack. r²SCAN+rVV10's mean errors, with their shares of the enthalpies' mean size, were 0.17 eV (5%) for 19 sublimations of halides, 0.10 eV (9%) for 13 gaseous dimers and adducts, 0.31 eV (33%) for 9 gas reactions that each exchange two to four F for Cl (half of it from InF₃ alone) and 0.33 eV (35%) for 4 reactions that form gaseous acetylacetonates. In the first two groups its values mostly lie above the enthalpies. On r²SCAN+rVV10's structures the four shares were 4, 8, 50 and 52% in HSE06-D3(BJ); 11, 10, 39 and 46% in rev-vdW-DF2; 43, 42, 41 and 53% in RPBE; 4, 5, 35 and 24% in ωB97M-V.", "Energies are electronic ones, extrapolated to no smearing, with no zero-point, thermal or entropy terms and no spin–orbit coupling. They hold for this slab and coverage, and the slab's size wasn't varied for this case."], "doubts": ["Some of these results are doubtful; see the notes after them."], "reacting_bonds": {"site_and_mechanism": "H goes to a terminal F of the same Al atom", "bonds_to_form": ["Cl198–Al193", "H197–F195"], "bonds_to_break": ["H197–Cl198"], "bonds_free_to_break_or_stay": ["F195–Al193"]}, "outcome": "One saddle was found on the path.", "values": [{"quantity": "barrier", "definition": "The energy of the saddle less that of the adsorbed complex. The path itself starts 0.84 eV above the latter, and no barrier between those two was calculated.", "eV": {"r²SCAN+rVV10": 1.62, "HSE06-D3(BJ)": 1.57, "rev-vdW-DF2": 1.49, "RPBE": 1.19, "ωB97M-V": 1.6}, "agreement": "The slab's 4 methods with dispersion span 0.13 eV, or 8% of r²SCAN+rVV10's value.", "zero_point_term_to_add_eV": {"r²SCAN+rVV10": -0.05}}, {"quantity": "saddle's energy from the gas", "definition": "The energy of the saddle less that of the reactants apart. It's negative where the saddle lies below the gas's level.", "eV": {"r²SCAN+rVV10": 0.54, "HSE06-D3(BJ)": 0.61, "rev-vdW-DF2": 0.58, "RPBE": 0.85, "ωB97M-V": 0.69}, "agreement": "The slab's 4 methods with dispersion agree on the sign, and span 0.15 eV, or 28% of r²SCAN+rVV10's value. RPBE, without dispersion, has the same sign as r²SCAN+rVV10.", "zero_point_term_to_add_eV": {"r²SCAN+rVV10": 0.0}}, {"quantity": "reverse barrier", "definition": "The energy of the saddle less that of the path's end.", "eV": {"r²SCAN+rVV10": 0.48, "HSE06-D3(BJ)": 0.58, "rev-vdW-DF2": 0.46, "RPBE": 0.57, "ωB97M-V": 0.62}, "agreement": "The slab's 4 methods with dispersion span 0.16 eV, or 33% of r²SCAN+rVV10's value.", "zero_point_term_to_add_eV": {"r²SCAN+rVV10": -0.08}}, {"quantity": "adsorption energy", "definition": "The energy of the adsorbed complex less that of the reactants apart. It's negative where the gas binds, before it reacts. Only places near the reacting sites were searched.", "eV": {"r²SCAN+rVV10": -1.08, "HSE06-D3(BJ)": -0.96, "rev-vdW-DF2": -0.91, "RPBE": -0.35, "ωB97M-V": -0.91}, "agreement": "The slab's 4 methods with dispersion agree on the sign, and span 0.17 eV, or 16% of r²SCAN+rVV10's value. RPBE, without dispersion, has the same sign as r²SCAN+rVV10.", "zero_point_term_to_add_eV": {"r²SCAN+rVV10": 0.05}}, {"quantity": "reaction energy", "definition": "The energy of the products apart less that of the reactants apart. It's negative where the step releases energy. The surface after was relaxed from this path's end, and may not be in its lowest form.", "eV": {"r²SCAN+rVV10": 0.31, "HSE06-D3(BJ)": 0.22, "rev-vdW-DF2": 0.31, "RPBE": 0.3, "ωB97M-V": 0.29}, "agreement": "The slab's 4 methods with dispersion agree on the sign, and span 0.09 eV, or 29% of r²SCAN+rVV10's value. RPBE, without dispersion, has the same sign as r²SCAN+rVV10.", "zero_point_term_to_add_eV": {"r²SCAN+rVV10": 0.04}}, {"quantity": "reaction energy before anything leaves", "definition": "The energy of the path's end less that of the reactants apart.", "eV": {"r²SCAN+rVV10": 0.06, "HSE06-D3(BJ)": 0.02, "rev-vdW-DF2": 0.12, "RPBE": 0.27, "ωB97M-V": 0.07}, "agreement": "The slab's 4 methods with dispersion agree on the sign, and span 0.10 eV. RPBE, without dispersion, has the same sign as r²SCAN+rVV10.", "zero_point_term_to_add_eV": {"r²SCAN+rVV10": 0.09}}, {"quantity": "desorption energy of what leaves", "definition": "The energy of the products apart less that of the path's end. It includes the surface's relaxation afterwards, and no barrier to it was searched for.", "eV": {"r²SCAN+rVV10": 0.26, "HSE06-D3(BJ)": 0.2, "rev-vdW-DF2": 0.2, "RPBE": 0.03, "ωB97M-V": 0.22}, "agreement": "The slab's 4 methods with dispersion agree on the sign, and span 0.06 eV, or 23% of r²SCAN+rVV10's value.", "zero_point_term_to_add_eV": {"r²SCAN+rVV10": -0.05}}], "rate_constants": {"about": "log₁₀ of rates in s⁻¹ over one saddle at one site, by harmonic transition-state theory. Each takes its method's energies, and r²SCAN+rVV10's quantum vibrations of the atoms that the zero-point terms cover, with those under 50 cm⁻¹ raised to that. The spread is that of the methods with dispersion. It isn't the whole error, since tunnelling, other paths, anharmonic motion and the other atoms' entropy are left out. None is given where a barrier is too low for the theory, or from a molecule that the method binds by under 3kT. They haven't been checked against measurements, and aren't rates of growth or etching.", "tables": [{"of": "From the gas over the saddle. It's for a free site and an ideal gas at 1 Torr, and holds while adsorbed molecules mostly desorb again. None is given where they would mostly fill the site.", "rates": [{"celsius": 150, "log10_per_second": {"r²SCAN+rVV10": null, "HSE06-D3(BJ)": null, "rev-vdW-DF2": -4.3, "RPBE": -7.4, "ωB97M-V": -5.5}}, {"celsius": 250, "log10_per_second": {"r²SCAN+rVV10": -2.5, "HSE06-D3(BJ)": -3.2, "rev-vdW-DF2": -2.9, "RPBE": -5.5, "ωB97M-V": -4.0}, "spread_in_decades": 1.5}, {"celsius": 350, "log10_per_second": {"r²SCAN+rVV10": -1.7, "HSE06-D3(BJ)": -2.2, "rev-vdW-DF2": -2.0, "RPBE": -4.2, "ωB97M-V": -2.9}, "spread_in_decades": 1.2}]}, {"of": "From the adsorbed complex over the saddle. The molecule can desorb instead, so this doesn't rank gases by how readily they react.", "rates": [{"celsius": 150, "log10_per_second": {"r²SCAN+rVV10": -5.4, "HSE06-D3(BJ)": -4.8, "rev-vdW-DF2": -3.9, "RPBE": -0.3, "ωB97M-V": -5.2}, "spread_in_decades": 1.5}, {"celsius": 250, "log10_per_second": {"r²SCAN+rVV10": -1.8, "HSE06-D3(BJ)": -1.3, "rev-vdW-DF2": -0.5, "RPBE": 2.3, "ωB97M-V": -1.6}, "spread_in_decades": 1.3}, {"celsius": 350, "log10_per_second": {"r²SCAN+rVV10": 0.7, "HSE06-D3(BJ)": 1.1, "rev-vdW-DF2": 1.8, "RPBE": 4.2, "ωB97M-V": 0.9}, "spread_in_decades": 1.1}]}, {"of": "Backwards from the path's end over the saddle. The molecule can desorb instead, so this doesn't rank gases by how readily they react.", "rates": [{"celsius": 150, "log10_per_second": {"r²SCAN+rVV10": 6.8, "HSE06-D3(BJ)": 5.6, "rev-vdW-DF2": 7.1, "RPBE": null, "ωB97M-V": 5.2}, "spread_in_decades": 1.9}, {"celsius": 250, "log10_per_second": {"r²SCAN+rVV10": 7.7, "HSE06-D3(BJ)": 6.7, "rev-vdW-DF2": 7.9, "RPBE": null, "ωB97M-V": 6.3}, "spread_in_decades": 1.6}, {"celsius": 350, "log10_per_second": {"r²SCAN+rVV10": 8.2, "HSE06-D3(BJ)": null, "rev-vdW-DF2": null, "RPBE": null, "ωB97M-V": 7.1}}]}]}, "states": {"about": "All of these are r²SCAN+rVV10's, unless a key names another method. An atom's number is its place in the cell, and a bonded neighbour is any atom within about 1.3 times the sum of the covalent radii, which at a saddle can be a mere contact. Energies count from the surface before the step, with any arriving gas far away. An imaginary wavenumber is from DFT's curvature along a direction that the optimiser's model gave, so its size is a lower limit. Stiff vibrations are the harmonic ones above 1300 cm⁻¹, of the atoms around the reacting bonds alone. A slab's gap and edges are those of the whole thin slab at its k-points, surface states and underside included, so they aren't the material's own. Where a molecule has no bound empty level, its LUMO is a state of its box. The dipole is the whole cell's, and is positive where its positive end is on top.", "in_order": [{"state": "the surface before the step", "is": "a minimum", "lengths_Å": {"F195–Al193": 1.63}, "bonded_neighbours_Å": {"Al193": "F195 1.63, F181 1.83, F196 1.84, F194 1.84, F183 1.85", "F195": "Al193 1.63"}, "bader_charges_e": {"Al193": 2.64, "F195": -0.86}, "gap_eV": {"r²SCAN+rVV10": 6.67, "HSE06-D3(BJ)": 8.11}, "band_edges_from_the_vacuum_eV": {"r²SCAN+rVV10": {"highest_filled": -9.94, "lowest_empty": -3.27}, "HSE06-D3(BJ)": {"highest_filled": -11.13, "lowest_empty": -3.02}}, "dipole_e_Å": 0.18}, {"state": "the arriving gas", "is": "a molecule of HCl", "lengths_Å": {"H197–Cl198": 1.28}, "stiff_vibrations_per_cm": [2969], "bonded_neighbours_Å": {"H197": "Cl198 1.28", "Cl198": "H197 1.28"}, "bader_charges_e": {"H197": 0.29, "Cl198": -0.29}, "homo_lumo_gap_eV": {"r²SCAN+rVV10": 7.77, "HSE06-D3(BJ)": 8.29}}, {"state": "the adsorbed complex", "is": "a minimum off the path, the lowest that was found with the gas whole, which may lie at another site", "energy_eV": -1.08, "lengths_Å": {"H197–Cl198": 1.46, "Cl198–Al44": 2.37, "H197–F182": 1.26}, "stiff_vibrations_per_cm": [1308], "bonded_neighbours_Å": {"Al44": "F172 1.76, F97 1.78, F173 1.81, F171 1.81, F175 1.82, Cl198 2.37", "F182": "H197 1.26, Al46 1.76", "H197": "F182 1.26, Cl198 1.46", "Cl198": "H197 1.46, Al44 2.37"}, "bader_charges_e": {"Al44": 2.64, "F182": -0.8, "H197": 0.56, "Cl198": -0.59, "sum over the atoms from the gas": -0.03}, "gap_eV": {"r²SCAN+rVV10": 6.65, "HSE06-D3(BJ)": 7.65}, "dipole_e_Å": 0.42, "other_bonds_since_the_reactants": "Al44–Cl198 and F182–H197 formed"}, {"state": "the path's start", "is": "a minimum", "energy_eV": -0.24, "lengths_Å": {"Cl198–Al193": 3.8, "H197–F195": 2.28, "H197–Cl198": 1.29, "F195–Al193": 1.64}}, {"state": "the saddle", "is": "a saddle", "energy_eV": 0.54, "lengths_Å": {"Cl198–Al193": 2.4, "H197–F195": 1.18, "H197–Cl198": 1.52, "F195–Al193": 1.81}, "angles_deg": {"H197–Cl198–Al193": 61, "F195–Al193–Cl198": 73, "Cl198–H197–F195": 139, "Al193–F195–H197": 87}, "imaginary_wavenumber_per_cm": 323, "stiff_vibrations_per_cm": [1484], "bonded_neighbours_Å": {"Al193": "F195 1.81, F181 1.84, F183 1.88, F196 1.88, F194 1.90, Cl198 2.40", "F195": "H197 1.18, Al193 1.81", "H197": "F195 1.18, Cl198 1.52", "Cl198": "H197 1.52, Al193 2.40"}, "bader_charges_e": {"Al193": 2.63, "F195": -0.78, "H197": 0.58, "Cl198": -0.63}, "gap_eV": {"r²SCAN+rVV10": 6.13, "HSE06-D3(BJ)": 7.11}, "dipole_e_Å": 0.62}, {"state": "the path's end", "is": "a minimum", "energy_eV": 0.06, "lengths_Å": {"Cl198–Al193": 2.09, "H197–F195": 0.93, "H197–Cl198": 2.44, "F195–Al193": 3.4}, "stiff_vibrations_per_cm": [3914], "bonded_neighbours_Å": {"Al193": "F181 1.83, F194 1.84, F183 1.84, F196 1.84, Cl198 2.09", "F195": "H197 0.93", "H197": "F195 0.93", "Cl198": "Al193 2.09"}, "bader_charges_e": {"Al193": 2.61, "F195": -0.74, "H197": 0.72, "Cl198": -0.8}, "gap_eV": {"r²SCAN+rVV10": 6.04, "HSE06-D3(BJ)": 6.99}, "dipole_e_Å": 0.4}, {"state": "the surface after the step", "is": "a minimum", "lengths_Å": {"Cl198–Al193": 2.06}, "bonded_neighbours_Å": {"Al193": "F181 1.83, F196 1.85, F194 1.85, F183 1.86, Cl198 2.06", "Cl198": "Al193 2.06"}, "bader_charges_e": {"Al193": 2.6, "Cl198": -0.81}, "gap_eV": {"r²SCAN+rVV10": 5.61, "HSE06-D3(BJ)": 6.56}, "band_edges_from_the_vacuum_eV": {"r²SCAN+rVV10": {"highest_filled": -8.82, "lowest_empty": -3.21}, "HSE06-D3(BJ)": {"highest_filled": -9.51, "lowest_empty": -2.96}}, "dipole_e_Å": 0.24}, {"state": "the leaving gas", "is": "a molecule of HF", "lengths_Å": {"H197–F195": 0.92}, "stiff_vibrations_per_cm": [4093], "bonded_neighbours_Å": {"F195": "H197 0.92", "H197": "F195 0.92"}, "bader_charges_e": {"F195": -0.72, "H197": 0.72}, "homo_lumo_gap_eV": {"r²SCAN+rVV10": 9.74, "HSE06-D3(BJ)": 10.74}}]}, "structures": {"about": "Positions in Å of the reacting groups and the atoms that hold them, with the vacuum along +z. The minima and saddles are r²SCAN+rVV10's. The slab is periodic in its plane, so two bonded atoms may be printed a cell apart.", "the path's start": "F181 3.50 0.82 16.37; F183 1.05 3.36 16.58; Al193 2.31 2.06 16.97; F194 1.07 0.82 16.41; F195 2.42 2.00 18.60; F196 3.57 3.25 16.40; H197 4.65 1.78 19.02; Cl198 5.79 2.07 18.50", "the saddle": "F181 3.49 0.81 16.41; F183 1.09 3.35 16.59; Al193 2.31 2.04 17.12; F194 1.10 0.78 16.36; F195 1.29 1.75 18.59; F196 3.55 3.24 16.36; H197 2.25 1.95 19.23; Cl198 3.72 2.30 19.04", "the path's end": "F181 3.50 0.83 16.39; F183 1.08 3.39 16.56; Al193 2.29 2.07 16.98; F194 1.08 0.82 16.40; F195 -0.89 2.23 18.16; F196 3.59 3.25 16.41; H197 -0.18 2.13 18.75; Cl198 2.23 2.01 19.06"}, "notes_on_the_results": {"doubts": ["The path's start lies 0.84 eV above the adsorbed complex. No path up to it was converged, so a higher saddle may lie there.", "In the adsorbed complex, from which the barrier counts, the gas is bonded to Al44 and not to the reacting site. It binds there by 1.08 eV in r²SCAN+rVV10, so much of that value may be its release, and not the reaction's own barrier."]}, "run_times": ["search for a molecule's low forms with the learned potential OrbMol-v2, 2 runs (2 atoms): 9 to 16 s each on 8 vCPUs (AMD EPYC).", "search for the step's paths with the learned potential PET-MAD and D3(BJ) (198 atoms): 9,500 s on 16 vCPUs (AMD EPYC).", "r²SCAN+rVV10 relaxation, with the learned potential PET-MAD choosing the steps, 9 runs (196 to 198 atoms): 95 to 401 s each on 16 vCPUs (AMD EPYC, Intel Xeon).", "r²SCAN+rVV10 single point, with a search for lower electronic states, 12 runs (196 to 198 atoms): 86 to 161 s each on 16 vCPUs (AMD EPYC, Intel Xeon).", "r²SCAN+rVV10 relaxation of a molecule in the DFT code, with the learned potential PET-MAD choosing the steps, 3 runs (2 atoms): 9 to 23 s each on 8 vCPUs (AMD EPYC).", "r²SCAN+rVV10 single point of a molecule in the DFT code, with a search for lower electronic states, 5 runs (2 atoms): 14 to 37 s each on 8 vCPUs (AMD EPYC).", "r²SCAN+rVV10 search for saddles and their ends in the DFT code, with the learned potential PET-MAD choosing the steps (198 atoms): 1,477 s on 16 vCPUs (AMD EPYC).", "rev-vdW-DF2 single point of a molecule in the DFT code, with a search for lower electronic states, 4 runs (2 atoms): 14 to 21 s each on 8 vCPUs (AMD EPYC).", "RPBE single point of a molecule in the DFT code, with a search for lower electronic states, 4 runs (2 atoms): 8 to 9 s each on 8 vCPUs (AMD EPYC).", "HSE06-D3(BJ) single point of a molecule in the DFT code, with a search for lower electronic states, 4 runs (2 atoms): 13 to 19 s each on 8 vCPUs (AMD EPYC).", "ωB97M-V single point of a molecule in the DFT code, with a search for lower electronic states, 4 runs (2 atoms): 36 to 66 s each on 8 vCPUs (AMD EPYC).", "rev-vdW-DF2 single point, with a search for lower electronic states, 3 runs (196 atoms): 75 to 136 s each on 16 vCPUs (AMD EPYC, Intel Xeon).", "RPBE single point, with a search for lower electronic states, 3 runs (196 atoms): 58 to 93 s each on 16 vCPUs (AMD EPYC, Intel Xeon).", "HSE06-D3(BJ) single point, with a search for lower electronic states, 3 runs (196 atoms): 17 to 22 s each on one H200.", "ωB97M-V single point, with a search for lower electronic states, 3 runs (196 atoms): 37 to 52 s each on one H200.", "rev-vdW-DF2 single points on 4 structures in the DFT code, with a search for lower electronic states (198 atoms): 329 s on 16 vCPUs (AMD EPYC).", "RPBE single points on 4 structures in the DFT code, with a search for lower electronic states (198 atoms): 230 s on 16 vCPUs (AMD EPYC).", "HSE06-D3(BJ) single points on 4 structures in the DFT code, with a search for lower electronic states (198 atoms): 79 s on one H200.", "ωB97M-V single points on 4 structures in the DFT code, with a search for lower electronic states (198 atoms): 156 s on one H200.", "r²SCAN+rVV10 force constants by finite differences in the DFT code, 5 runs (196 to 198 atoms): 491 to 942 s each on 16 vCPUs (AMD EPYC, Intel Xeon).", "r²SCAN+rVV10 force constants by finite differences in the DFT code, 2 runs (2 atoms): 25 to 41 s each on 8 vCPUs (AMD EPYC).", "search for bound states with the learned potential PET-MAD and D3(BJ) (198 atoms): 574 s on 16 vCPUs (AMD EPYC).", "search for low forms with the learned potential PET-MAD and D3(BJ) (196 atoms): 1,807 s on 16 vCPUs (Intel Xeon).", "r²SCAN+rVV10 relaxation of a molecule in the DFT code, with the learned potential OrbMol-v2 choosing the steps, 2 runs (2 atoms): 12 to 13 s each on 16 vCPUs (AMD EPYC)."]}